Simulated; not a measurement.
{"property": "core-level binding energies and their shifts (XPS)", "surface": "Si(100)-(2×1), with one OH and one H on each dimer, and every OH on the same side of the row", "species": "SnCl4 (tin tetrachloride), adsorbed whole. Its Sn is bonded to 1 O of the surface. It accepts 1 hydrogen bond.", "structure_from": "r²SCAN+rVV10 in our DFT code relaxed it, after a search with a learned potential. It's the lowest structure found in which the adsorbate stays whole, but the search also met a lower product of a reaction. In that functional it lies at -0.83 eV from the clean slab and the free adsorbate.", "series": ["Core levels after adsorption of the compounds MCl4 on Si(100)-(2×1), with one OH and one H on each dimer, and every OH on the same side of the row, changing the central atom M", "Core levels after adsorption of SnCl4 on Si(100), changing how the surface is ended"], "slab": "The slab was cut from the bulk crystal, with 7 atomic layers and an H-capped back. The lowest 2 layers and their H are held. The best arrangements from annealing with the learned potential PET-MAD-S were at most 0.01 eV lower in DFT. Here its cell has 56 Si, 24 H, 4 O, Sn and 4 Cl in all, on 1.18 nm², which makes 0.85 of the added species per nm². The clean face is metastable, as a rearranged form of a slab of 84 atoms lies about 0.8 eV lower in r²SCAN+rVV10.", "definition": "A binding energy is the energy that takes one electron out of that atom's core shell, with the other electrons relaxed and the nuclei held, as in the main line of an X-ray photoelectron spectrum (XPS). It counts from the clean face's vacuum level, with the substrate's own lines held where they are on the clean face, as spectra are aligned in practice. A measured spectrum counts from the sample's Fermi level, and so lies several eV lower, so it's the distances between the lines here, the substrate's included, that compare with one. A shift is this line less the other, so that a positive one is a higher binding energy. Its initial-state part is the change in the depth of the shell's Kohn–Sham level without a hole, and its final-state part is the rest, which is negative where the hole is better screened. Satellites, multiplets and vibrations are left out.", "method": "Plane-wave PAW DFT in VASP 6.6.1, in r²SCAN, HSE06 and PBEsol, all on that one structure, with a cutoff of 450 eV, real-space projectors, Gaussian smearing of 0.05 eV, a shifted 2×2 mesh, and the Coulomb kernel cut off across the vacuum. The PAW files are Si_GW, H, O, Sn_d and Cl_GW. Each energy is the difference of two self-consistent total energies, with and without the hole (ΔSCF). The hole is spherical and has no spin, and the rest of the core is frozen. The runs have no spin. The electron leaves the slab. Our own classical correction turns the thin slab, with a hole in every cell, into a thick solid with one hole. It treats the hole as a charge in a layered dielectric (after Komsa and Pasquarello, Phys. Rev. Lett. 110, 095505, 2013), whose permittivity is the slab's own answer to a field in r²SCAN. With a hole the bands' fillings are held, with few or no empty bands, so VASP's warnings of too few bands and of their order are expected. The energy is minimised until a step gains under 3 meV, or for at most 16 steps (twice, if those still gain over 30), in PBEsol from the ground state's orbitals, and then in each other functional from the last one's. That aims at the state which grows out of the ground state, though where the hole pulls an empty level down, electrons can drift into it. HSE06 took one point of that mesh, plus r²SCAN's change from there to the whole mesh. Charges are Bader's, from critic2, and count the hole's own. They're only a rough guide to a shift, since a hole makes its atom's basin swell, and the border between two atoms of one element moves easily. So a species' gain of Bader electrons overstates what the hole draws from the slab, most of all where its atom is bonded to the surface. A bond here is a distance within about 0.4 Å of the sum of two covalent radii.", "scale": "The calculation gives only differences, so each functional is made to match one measured line of each element, which no shift depends on: Sn 3d5/2 at 484.9 eV from the Fermi level in white tin (as given by the X-Ray Data Booklet), with HSE06 made to match r²SCAN on SnMe4 gas instead; Cl 2p3/2 at 207.39 eV in HCl gas (as given by Beach, 1985); O 1s at 539.9 eV in H2O gas (as given by Ozaki et al., 2016); Si 2p3/2 at 107.1 eV in SiH4 gas (our estimate from the 107.3 eV that Ozaki et al., 2016 give for Si 2p, which we take for the doublet's centre). ", "known_errors": "Our lab check was on bare and ended faces of Si, Ge, diamond and SiC, small organic molecules on Si and Ge, and bare III–V faces. r²SCAN missed 31 measured shifts between two lines of one element in one sample by 0.12 eV on average, or 25% of their mean size (HSE06 by 0.12 eV and PBEsol by 0.14 eV), and by 0.6 at most, and had the right sign in 24 of the 25 of 0.2 eV or more. It missed 6 distances between lines of unlike elements by 0.17 eV on average, or 0.06% (HSE06 by 0.16 eV and PBEsol by 0.24 eV), and by 0.3 at most. In a change of those from one species or surface to another it missed by 0.23 eV, or 25% of the changes' mean size. That met our own marks. It had no case like this one, with such a species on this sort of substrate, so these values' errors may be larger. The scale of Sn is set in a metallic crystal, and carries over to other materials less well. On such scales r²SCAN's binding energies of gases were off from measurements by -0.1 to +0.1 eV for Sn, -1.2 to -0.3 eV for Ti, -1.1 to -0.3 eV for Cr, +0.3 to +0.4 eV for Fe and +0.2 to +0.9 eV for Co (at most 0.3%), and no other element was tested. A distance between such a line and another element's has that error too, and shifts between like compounds should be surer. On the molecules by which we chose the PAW files, r²SCAN's shifts differed on average from those of all-electron PySCF, whose whole core relaxes, by 0.03 eV for Sn (1%; 5 molecules; 0.17 eV in the final-state part alone), 0.09 eV for Cl (3%; 7 molecules; 0.03 eV in the final-state part alone), 0.03 eV for O (2%; 8 molecules; 0.05 eV in the final-state part alone) and 0.18 eV for Si (7%; 6 molecules; 0.11 eV in the final-state part alone). In tests on a few insulators and semiconductors, a line moved by 0.03 eV on average and 0.16 at most with the holes twice as far apart, at the same coverage (21 holes, in PBEsol); by 0.03 eV on average and 0.10 at most with a thicker slab (9 holes, in PBEsol); by 0.01 eV on average and 0.08 at most with a finer k-mesh (15 holes, in PBEsol); by 0.03 eV on average and 0.13 at most with a cutoff of 600 eV and exact projectors (9 holes, in r²SCAN). No shift of a surface species from a free molecule was checked against measurements, and such a one also has the error of the face's vacuum level. The lines are for this coverage, and include the field of the species in the other cells. In three PBEsol tests outside metals, a quarter of the coverage moved a line by 0.14 to 0.37 eV, or 14 to 27% of the species' change to the vacuum level. A line also depends on its structure: bonds 0.02 Å shorter moved one molecule's Hf 4f by 0.22 eV.", "substrate": {"about": "Its own lines are of a hole on one atom near the clean slab's middle, which is only 6 Å under its outermost atoms, moved by their initial-state shifts to the mean of that element's atoms there.", "binding_energy_eV": {"Si 2p3/2": {"r²SCAN": 103.57, "HSE06": 103.68, "PBEsol": 103.71}}, "standard_deviation_of_those_atoms'_levels_in_r²SCAN_eV": {"Si": 0.15}, "electronic_permittivity_in_the_slab's_middle_in_r²SCAN": 11.4, "change_of_the_vacuum_level_from_the_clean_face's_in_r²SCAN_eV": 0.85}, "lines": [{"line": "Sn 3d5/2", "atom": "Sn1", "which_is": "Sn in SnCl4, bonded to 4 Cl, and to O of the surface", "atoms_like_it_with_itself": 1, "bond_lengths_ang": {"Cl": [2.33, 2.33, 2.34, 2.35], "surface O": [2.26]}, "height_over_the_clean_face's_outermost_heavy_atom_ang": 1.8, "doubt": "Its energy was slow to settle, probably as electrons drifted into a level that the hole pulls down. So every functional's value may include some or all of that transfer, and a measured line may be split, or lie higher. ", "binding_energy_eV": {"r²SCAN": 492.03, "HSE06": 492.28, "PBEsol": 491.6}, "shifts": [{"from": "free SnCl4's Sn bonded to 4 Cl", "eV": {"r²SCAN": -2.96, "HSE06": -2.78, "PBEsol": -3.12}, "initial-state_part_in_r²SCAN_eV": -0.87, "final-state_part_in_r²SCAN_eV": -2.09}], "in_r²SCAN": {"bader_charge_without_and_with_the_hole_e": [2.11, 2.17], "species'_gain_of_bader_electrons_with_the_hole": 0.53, "correction_for_the_hole's_images_already_included_eV": 2.86}}, {"line": "Cl 2p3/2", "atom": "Cl2", "which_is": "Cl in SnCl4, bonded to Sn", "atoms_like_it_with_itself": 1, "bond_lengths_ang": {"Sn": [2.34]}, "height_over_the_clean_face's_outermost_heavy_atom_ang": 3.8, "doubt": "Its energy was slow to settle, probably as electrons drifted into a level that the hole pulls down. So every functional's value may include some or all of that transfer, and a measured line may be split, or lie higher. ", "binding_energy_eV": {"r²SCAN": 203.37, "HSE06": 203.43, "PBEsol": 203.36}, "shifts": [{"from": "free SnCl4's Cl bonded to Sn", "eV": {"r²SCAN": -2.9, "HSE06": -2.85, "PBEsol": -2.9}, "initial-state_part_in_r²SCAN_eV": -1.49, "final-state_part_in_r²SCAN_eV": -1.41}], "in_r²SCAN": {"bader_charge_without_and_with_the_hole_e": [-0.55, 0.11], "species'_gain_of_bader_electrons_with_the_hole": 0.28, "correction_for_the_hole's_images_already_included_eV": 3.29}}, {"line": "Cl 2p3/2", "atom": "Cl3", "which_is": "Cl in SnCl4, bonded to Sn", "atoms_like_it_with_itself": 3, "bond_lengths_ang": {"Sn": [2.33]}, "height_over_the_clean_face's_outermost_heavy_atom_ang": 2.7, "doubt": "Its energy was slow to settle, probably as electrons drifted into a level that the hole pulls down. So every functional's value may include some or all of that transfer, and a measured line may be split, or lie higher. ", "binding_energy_eV": {"r²SCAN": 203.85, "HSE06": 203.94, "PBEsol": 203.8}, "shifts": [{"from": "free SnCl4's Cl bonded to Sn", "eV": {"r²SCAN": -2.42, "HSE06": -2.35, "PBEsol": -2.47}, "initial-state_part_in_r²SCAN_eV": -0.88, "final-state_part_in_r²SCAN_eV": -1.54}], "in_r²SCAN": {"bader_charge_without_and_with_the_hole_e": [-0.53, 0.11], "species'_gain_of_bader_electrons_with_the_hole": 0.32, "range_of_the_like_atoms'_initial-state_shifts_from_this_one_eV": [-0.04, 0.13], "correction_for_the_hole's_images_already_included_eV": 3.14}}, {"line": "O 1s", "atom": "O4", "which_is": "surface O bonded to H and Si, and to Sn of the species", "atoms_like_it_with_itself": 1, "bond_lengths_ang": {"H": [0.98], "Si": [1.73], "species Sn": [2.26]}, "hydrogen_bonds": ["donated to O, 1.96 Å from the H"], "height_over_the_clean_face's_outermost_heavy_atom_ang": 0.0, "binding_energy_eV": {"r²SCAN": 537.21, "HSE06": 537.18, "PBEsol": 537.11}, "in_r²SCAN": {"bader_charge_without_and_with_the_hole_e": [-1.49, -0.93], "correction_for_the_hole's_images_already_included_eV": 2.8}}], "agreement_of_the_functionals": {"shifts_whose_sign_they_agree_on": 3, "shifts_whose_sign_they_disagree_on": 0, "their_mean_span": "0.17 eV, or 6% of the shifts' mean size"}, "clean_face's_top_atoms'_binding_energies_in_r²SCAN_eV": ["O bonded to H and Si, 0.0 Å deep: 536.60"], "structure": {"about": "In Å, with z along the outward normal. The atoms with lines are numbered, and the rest of the species and the slab's nearest atoms follow.", "cell_ang": [[10.872, 0.0, 0.0], [0.0, 10.872, 0.0], [0.0, 0.0, 25.0]], "atoms": ["Sn1 0.00 0.00 0.00", "Cl2 -1.20 -0.52 1.94", "Cl3 1.31 1.70 0.90", "O4 1.23 0.51 -1.82", "Cl -1.81 0.43 -1.39", "Cl 0.79 -2.18 -0.41", "H 1.85 1.26 -1.65", "Si 1.43 -0.19 -3.39", "H -1.49 -2.75 -1.08", "H -2.01 3.27 -1.93", "O 3.25 2.60 -1.89", "H -4.82 0.41 -1.94", "H 3.50 -2.26 -1.96", "Si 2.29 1.56 -4.70", "H 0.70 -5.07 -1.96", "O -2.11 -2.93 -1.80", "H 3.74 2.96 -1.14", "Si 3.10 -1.93 -3.35", "Si -0.48 -1.14 -4.43"]}, "run_times": ["the ground state of a slab in VASP, in PBEsol and then r²SCAN, with its answer to a field (89 atoms): 570 s on 16 vCPUs (AMD EPYC).", "the ground state of a slab in VASP, in PBEsol and then r²SCAN and then HSE06 (89 atoms): 729 s on 16 vCPUs (Intel Xeon).", "a core hole of a slab in VASP, in PBEsol and then r²SCAN, 4 runs (89 atoms): 345 to 481 s each on 16 vCPUs (AMD EPYC).", "a core hole of a slab in VASP, in PBEsol and then r²SCAN and then HSE06, 4 runs (89 atoms): 462 to 583 s each on 16 vCPUs (AMD EPYC, Intel Xeon)."]}